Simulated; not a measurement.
{"material": "Pm-3m RuAl(100) on P4/mmm SrNb₄O₆(001)", "family": "joints between two conductors", "design": {"substrate": "SrNb4O6", "film": "RuAl", "fit": 1}, "method": "One abrupt interface between two stoichiometric slabs in vacuum, at 0 K, with the film strained to the substrate. Indices are on the axes of each space group's standard setting. Each crystal was relaxed beforehand in r²SCAN+rVV10 in VASP. The learned potential PET-MAD ranked its faces and endings, and with D3 chose the arrangement, and but for magnetic metals and some other magnets set the film's thinning and inner displacements and each slab's far face, which DFT holds as they are. r²SCAN+rVV10 in our DFT code (PAW, 480 eV, dipole correction) relaxed up to 6 Å on each side of the interface, and the same atoms of each slab alone, for up to three pairs of endings. The values are those of the pair with the highest work of separation less the cost of its two cuts, which is the potential's less what the bare slabs gain in DFT.", "check_against_measurements": {"summary": "The works were compared with published values for 30 pairs. The 6 pairs of solid elements, whose values rest on estimated surface energies, were 0.27 J/m² off (root mean square), but the 24 of a metal on a carbide, nitride or boride, mostly measured as liquid drops and then raised by 28% (the median by which the solid metals' calculated surface energies exceed their liquids' measured surface tensions), were 1.3 J/m² too high on average, and their differences hardly beat predicting none (1.15 against 1.26 J/m²). The work functions of 41 faces, nearly all of elements, were 0.31 eV off, and 0.11 eV too low on average. Works between other compounds, and the distance, are unchecked. About a fifth of the library was added after this comparison: most of its magnets, ordered alloys and semimetals, every crystal of over 24 atoms, and those with Pr, Nd or a noble gas.", "properties": {"work of separation": {"bar": "missed, with an error in a change of 1.18 J/m², against a bar of 0.45 and 1.44 for predicting no change", "least_change_taken_as_resolved": "1.45 J/m²"}, "contact potential": {"bar": "missed, with an error in a change of 0.41 eV, against a bar of 0.30 and 0.82 for predicting no change", "least_change_taken_as_resolved": "0.45 eV"}}}, "warnings": ["Nothing tests how far the two crystals would react in time, or whether this interface could be grown. Other faces, endings or oxygen contents can give very different values."], "substrate": {"formula": "SrNb4O6", "space_group": "P4/mmm", "lattice_lengths_A": [4.162, 4.162, 16.19], "face": "(001)", "cells_in_the_ending": 1, "outer_planes_before_relaxing": "NbO₂, Nb₂O at 2.2 Å", "on_the_relaxed_bare_face": "each element's outermost atom lies at a depth of 0.0 Å for O, 0.1 Å for Nb and 10.2 Å for Sr", "bare_work_function_eV": 3.02}, "film": {"formula": "RuAl", "space_group": "Pm-3m", "lattice_lengths_A": [2.979, 2.979, 2.979], "face": "(100)", "cells_in_the_ending": 1, "outer_planes_before_relaxing": "Ru, Al at 1.5 Å, Ru at 3.0 Å", "on_the_relaxed_bare_face": "each element's outermost atom lies at a depth of 0.0 Å for Ru and 1.5 Å for Al", "note": "The lattice lengths are the unstrained crystal's, and the bare levels the strained film's.", "bare_work_function_eV": 4.63}, "fit": "2 cells of RuAl(100) on 1 of SrNb₄O₆(001), with [01-1] along [100], in 17.3 Å² and 38 atoms; the film is strained by −1.2% and −1.2% in the plane and +1.3% along its normal", "values": {"work_of_separation_J_per_m2": 3.51, "shortest_distance_across_A": 2.15, "contact_potential_eV": 1.6}, "standard_errors": {}, "definitions": {"work_of_separation_J_per_m2": "The energy to part the interface into two relaxed slabs, with the film still strained.", "shortest_distance_across_A": "The shortest distance between an atom of the substrate and one of the film.", "contact_potential_eV": "The film's work function less the substrate's, on the bare faces that join."}, "search": ["the learned potential PET-MAD, with D3's dispersion, relaxed 32 placings of 4 pairs of endings, and has a work of separation of 3.70 J/m² for this one", "SrNb₄O₆ ends, before relaxing and in one cell of its face, in NbO₂, Nb₂O at 2.2 Å", "RuAl ends, before relaxing and in one cell of its face, in Ru, Al at 1.5 Å, Ru at 3.0 Å"], "other_endings": ["in the same DFT with RuAl ending in Al, Ru at 1.5 Å, Al at 3.0 Å, which ranks 1.07 J/m² behind: contact potential +0.16 eV and work of separation 2.49 J/m², with a bare work function of 3.18 eV for RuAl and Al–O nearest across (its joined cell's furthest atom, of Al, moved 0.15 Å)"], "bonding": "shortest distance across 2.15 Å (Ru–O, the film's atom first); contacts within 1.17 times their covalent radii and 0.7 Å of both atoms' shortest: Ru–O 11.5 per nm² at 2.15 Å, Ru–Nb 23.1 per nm² at 2.67 Å, Al–Nb 5.8 per nm² at 3.17 Å", "structure": {"cell_A": [[4.162, 0.0, 0.0], [0.0, 4.162, 0.0], [0.0, 0.0, 40.32]], "symbols": "Sr O Nb O O O Sr O O Nb Nb Nb O Nb O O O Nb Nb Nb O O Al Ru Al Ru Al Ru Al Ru Al Ru Al Ru Al Ru Al Ru", "substrate_atoms": 22, "positions_from_the_learned_potential_A": [[0.02, 0.01, 7.2], [2.05, 2.06, 6.85], [2.08, 2.08, 8.79], [4.16, 2.08, 8.79], [2.09, 4.16, 8.79], [2.07, 2.07, 10.74], [0.01, 0.0, 10.97], [0.0, 2.08, 12.68], [2.08, 0.0, 12.68], [2.08, 2.08, 12.86], [0.0, 2.08, 14.81], [2.08, 0.0, 14.81], [0.0, 0.0, 14.9], [2.08, 2.08, 17.05], [0.0, 2.09, 16.93], [2.08, 0.0, 16.93], [0.0, 0.01, 19.05], [0.01, 2.09, 19.07], [2.09, 4.16, 19.07], [2.09, 2.09, 21.52], [0.01, 2.08, 21.08], [2.09, 0.0, 21.08], [0.0, 0.01, 33.47], [0.0, 2.09, 32.17], [0.0, 0.01, 30.62], [0.0, 2.09, 29.15], [0.0, 0.01, 27.65], [0.0, 2.09, 26.15], [0.01, 0.01, 24.65], [0.01, 2.09, 23.18], [2.09, 2.09, 33.47], [2.08, 0.01, 32.17], [2.08, 2.09, 30.62], [2.08, 0.01, 29.15], [2.08, 2.09, 27.65], [2.09, 0.01, 26.15], [2.09, 2.09, 24.7], [2.09, 0.0, 23.18]], "relaxed_positions_A": [[0.02, 0.01, 7.2], [2.05, 2.06, 6.85], [2.08, 2.08, 8.79], [4.16, 2.08, 8.79], [2.09, 4.16, 8.79], [2.07, 2.07, 10.74], [0.01, 0.0, 10.97], [0.0, 2.08, 12.68], [2.08, 0.0, 12.68], [2.08, 2.08, 12.86], [0.0, 2.08, 14.81], [2.08, 0.0, 14.81], [0.0, 0.0, 14.9], [2.08, 2.08, 17.05], [-0.0, 2.08, 16.93], [2.08, 0.0, 16.93], [0.0, 0.0, 19.07], [0.0, 2.08, 19.09], [2.08, 4.16, 19.09], [2.08, 2.08, 21.56], [0.0, 2.08, 21.08], [2.08, 0.0, 21.08], [0.0, 0.01, 33.53], [0.0, 2.08, 32.23], [0.0, 0.0, 30.68], [0.0, 2.09, 29.21], [0.0, 0.01, 27.71], [0.0, 2.09, 26.19], [0.0, 0.0, 24.67], [0.0, 2.09, 23.23], [2.08, 2.09, 33.53], [2.08, 0.0, 32.23], [2.08, 2.09, 30.68], [2.08, 0.01, 29.21], [2.08, 2.09, 27.72], [2.08, 0.01, 26.19], [2.08, 2.09, 24.74], [2.08, 0.0, 23.23]], "largest_force_eV_per_A": 0.075}, "run_times": ["structure search with the learned potential PET-MAD and D3 (38 atoms): 92 s on 16 vCPUs (AMD EPYC).", "r²SCAN+rVV10 relaxation of a slab in our DFT code, 3 runs (22 to 38 atoms): 85 to 327 s each on 16 vCPUs (Intel Xeon).", "r²SCAN+rVV10 single point of a slab in our DFT code, 3 runs (22 to 38 atoms): 72 to 229 s each on 16 vCPUs (Intel Xeon).", "r²SCAN+rVV10 relaxation of a slab in our DFT code, 2 runs (16 atoms): 32 s each on 16 vCPUs (Intel Xeon).", "r²SCAN+rVV10 single point of a slab in our DFT code, 2 runs (16 atoms): 21 to 26 s each on 16 vCPUs (Intel Xeon)."]}